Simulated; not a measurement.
{"formula": "Ca3Y3MnSe8", "space_group": "R-3m", "property": "band gap", "method": {"name": "HSE06, without phonons or spin–orbit coupling", "program": "dft", "known_error": "In our tests HSE06 left no gap in two magnets that are measured to have one of about 1 eV or more."}, "notes": ["The calculation keeps the crystal's symmetry, so it could miss a gap that needs orbitals or charges to order, or atoms to pair.", "The remaining notes are on the crystal's structure and ground state.", "Without a U, r²SCAN+rVV10 can turn an insulating sulfide or selenide with moments into a metal, as r²SCAN did GaV₄S₈ in our tests, though most such metals had no gap in HSE06 either.", "r²SCAN+rVV10 can give a metal moments that are too large, or that the real one lacks, and can choose the wrong order."], "caution": "The crystal's structure or ground state is in some doubt; see the notes after the results.", "structure": {"cell": {"a": 8.115, "c": 20.236}, "sites": [["Ca", "9d", 0.5, 0, 0.5], ["Y", "9e", 0.5, 0, 0], ["Mn", "3a", 0, 0, 0], ["Se", "6c", 0, 0, 0.2515], ["Se", "18h", 0.1628, 0.8372, 0.0785]], "relaxed_in": "r²SCAN+rVV10", "starting_structure": "a calculated one from the Alexandria database"}, "values": {"band_gap_eV": 0.0}, "ground_state": {"method": "r²SCAN+rVV10", "program": "dft", "energy_above_hull_meV_per_atom": 55, "band_gap_eV": 0.0, "magnetic_order": "antiferromagnetic", "kind_of_order_is_decided_in_this_method": false}, "notes_on_the_results": {"notes": ["The remaining notes are on the crystal's structure and ground state.", "The magnetic order is undecided, since the lowest states are too close to rank with confidence. The spins lie 8.1 Å or more apart and hardly couple, so they would be paramagnetic at all but the lowest temperatures.", "The ground state's Fermi level lies about 0.5 eV above a gap of about 0.8 eV, with 2 electrons between them for every 30 atoms."]}, "run_times": {"this_property": ["HSE06 single point with band energies, 2 runs (30 atoms, 16 k-points, bands at 6 k-points, spin-polarised): 3.7 to 3.9 min each on 32 vCPUs (Intel Xeon).", "PBEsol+U single point, 2 runs (30 atoms, 4 k-points, spin-polarised): 7 to 22 s each on 4 vCPUs (Intel Xeon).", "PBEsol+U search for the lowest filling of the orbitals (30 atoms, 4 k-points, spin-polarised, light settings): 14 s on 4 vCPUs (Intel Xeon).", "Together these used 4.1 vCPU-hours."]}}